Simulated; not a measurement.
{"formula": "MoRuP", "space_group": "Pnma", "property": "optical response and colour of a metal", "method": {"name": "r²SCAN", "program": "dft", "known_error": "In our tests on 21 metals, its reflectance near 633 nm missed the measured one by 4 percentage points in the median, but by 19 to 28 in copper, TiN and AuAl₂, and in an earlier test by 38 in VN."}, "notes": ["The spectrum is that of independent particles, without local fields or spin–orbit coupling. The free electrons' damping isn't calculated, but taken as 0.1 eV. The transitions between bands are smeared by 0.1 eV, and their lifetimes, which would smooth peaks and dips, are left out.", "A reflectance is a flat surface's at normal incidence, and the colour is that of its mirror reflection in daylight. They and ε are means over polarisations. The film is free-standing and has that mean ε, and the sunlight is AM1.5G. The sphere is far smaller than the wavelength, and a value for a range is a mean over photon energy.", "These are the figures of the magnetic order that is given, and can change much with that order. The plasma energy and colour can be far off if the moments are false.", "The lowest plasmon is taken as the first energy at which ε₁ rises through zero with an ε₂ under 2, or under 5 if that zero is sharp. The strongest peak of energy loss can lie far higher. Over 8 eV ε₁ often grazes zero, so the plasmon can be many eV wide, and another zero could have counted. Its energy hasn't been tested against measurement.", "The remaining notes are on the crystal's structure and ground state.", "The measured crystal that matches it was made under high pressure, and may be only metastable at normal pressure.", "r²SCAN can give a metal moments that are too large, or that the real one lacks, and can choose the wrong order."], "caution": "The crystal's structure or ground state is in some doubt; see the notes after the results.", "values": {"unscreened_plasma_energy_of_free_electrons_eV": 2.16, "least_unscreened_plasma_energy_over_polarisations_eV": 1.97, "polarisation_of_plasmon_and_onset": "along b", "lowest_plasmon_eV": 23.9, "interband_onset_eV": null, "reflectance_percent": {"450 nm": 57, "550 nm": 59, "633 nm": 58, "650 nm": 58}, "permittivity_at_633_nm": {"ε1": 13, "ε2": 33}, "interband_ε2": {"0.5 eV": 39, "0.75 eV": 36, "1 eV": 30, "1.25 eV": 32, "1.5 eV": 36, "2 eV": 33, "3 eV": 20, "5 eV": 13}, "colour_CIELAB": {"L*": 81, "a*": -1, "b*": 2, "C*": 2}, "sunlight_absorbed_by_an_opaque_piece_percent": 42, "daylight_through_a_10_nm_film_percent": 13, "width_of_hyperbolic_range_eV": 0.0, "absorption_of_a_small_sphere_in_water_um2_per_um3": {"400 to 700 nm": 9.2, "700 to 1350 nm": 2.8}, "mean_interband_ε2_from_800_to_2500_nm": 34}, "structure": {"cell": {"a": 6.106, "b": 3.817, "c": 6.945}, "sites": [["Mo", "4c", 0.0265, 0.25, 0.1676], ["Ru", "4c", 0.1419, 0.25, 0.5673], ["P", "4c", 0.2606, 0.25, 0.8816]], "relaxed_in": "r²SCAN", "starting_structure": "a measured one from the Crystallography Open Database"}, "ground_state": {"method": "r²SCAN", "program": "dft", "energy_above_hull_meV_per_atom": 0, "magnetic_order": "antiferromagnetic"}, "notes_on_the_results": {"notes": ["The DFT code found the electrons' ground state again for the spectrum, with its own PAW datasets, at the structure that an earlier build had relaxed. The spectrum's ε₁ includes, at each photon energy, the part from the empty bands above those that are summed, and from the atoms' cores where their datasets allow that.", "The free electrons' plasma energy is 2.16 eV (2.1 along a, 2.4 along b and 2.0 along c). The plasmon is given for light polarised along b, where the crystal conducts best. That polarisation's ε₁ first rises through zero at 0.28 eV, but with an ε₂ of 86 that is too damped to count as a plasmon. The lowest zero that is sharp, or has little loss, is the plasmon at 23.90 eV.", "Up to 8 eV, the mean ε₂ of the transitions between bands has a local peak of 36 at 1.5 eV. For light polarised along b, the ε₂ of the transitions between bands is already over 1 at 0.3 eV, the lowest energy that is looked at, so no onset is given. A clear window, in which it stays under 1 just above the plasmon, is looked for only where the plasmon lies under 5 eV.", "At 633 nm, depending on the polarisation, it reflects 54% along a, 59% along b and 60% along c, a contrast of 6 points.", "The absorption of a small sphere of it in water has no strong, clear peak between 0.5 and 5 eV, but rises to 39 μm² per μm³ by 5 eV. The sphere's plasmon needs ε₁ near −3.5 and a small ε₂.", "From 2.52 eV to 5.60 eV, ε₁ is negative for one polarisation and positive for another, and that is the widest of several such stretches. But to count as hyperbolic it has to be larger in size than ε₂ in both, and no such range is 0.05 eV wide. Within that stretch it comes nearest at 4.80 eV, where ε is −1.6 + 13i along a, 2.9 + 13i along b and −2.8 + 13i along c.", "The remaining notes are on the crystal's structure and ground state.", "Learned potentials relaxed some other structures of this formula and put them higher, and DFT didn't calculate them, so one may still be lower."]}, "run_times": {"this_property": ["r²SCAN single point with independent-particle optics (12 atoms, 540 k-points, 92 empty bands, k·p interpolation between 270 of the k-points, spin-polarised): 47 s on 16 vCPUs (Intel Xeon)."]}}